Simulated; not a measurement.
{"formula": "Fe14ZnAl", "space_group": "P4/mmm", "property": "orbital make-up of the electronic states", "method": {"name": "r²SCAN, with Löwdin's projections of the states", "program": "our DFT code", "known_error": "In our tests on 61 crystals, our DFT code and VASP agreed within 0.05 eV on a centre and 1 point on a share nine times in ten, but another choice of orbitals often changes a share by 10 to 60% of itself, and typically moves a centre by 0.1 eV, or by 0.3 for an early metal's d and 0.7 for a metal's p."}, "notes": ["Our DFT code projects the states on free atoms' orbitals, made orthogonal by Löwdin's method, and our own script averages over energy, so counts and shares are approximate.", "A shell's centre is the mean energy of the middle 80% of its filled states, over all its element's atoms, and its marks are the means around their 10% and 90% points. Its count includes its share of the bonds, so a formally empty shell has one too.", "In our tests against measurement (in arXiv:1505.05245 and arXiv:2007.11150), r²SCAN put the d states of Zn and Cd 1.6 to 3.2 eV too high.", "Energies are from the Fermi level, and states are counted down to −12 eV, or −17 for Zn 3d and Al 3p. A shell may have gaps between its marks, so its centre is a mean and needn't be a level. Weight in a distant band can pull a mark far out, and the centre too.", "Densities of states are of both spins, and are converged to about 5%, except beside narrow peaks and in dips. Those at the Fermi level are averaged over about 0.1 eV, so beside a steep edge they take in its tail.", "The rest of the states lies in shells that aren't named, such as most elements' outer s, or in no orbital, as between the atoms. Most metals' empty p shells aren't projected on, so their neighbours' counts and shares take in part of that weight.", "The remaining notes are on the crystal's structure and ground state.", "r²SCAN puts the magnetic metals Cr, Fe and Co too low in energy beside many of their compounds, so one that has been made can seem unstable, most of all where that element is among its competing phases.", "r²SCAN can give a metal moments that are too large, or that the real one lacks, and can choose the wrong order."], "values": {"filled_shells": {"Fe 3d": {"electrons_per_atom": 6.8, "centre_eV": -2.4, "lower_mark_eV": -4.4, "upper_mark_eV": -0.8}, "Zn 3d": {"electrons_per_atom": 9.9, "centre_eV": -7.39, "lower_mark_eV": -7.5, "upper_mark_eV": -6.9}, "Al 3p": {"electrons_per_atom": 2.8, "centre_eV": -3.66, "lower_mark_eV": -6.4, "upper_mark_eV": -1.0}}, "states_at_the_fermi_level_per_eV_per_atom": 0.59, "mean_states_per_eV_per_atom_in_ranges_from_the_fermi_level": {"−1.5 to 0 eV": 1.26, "−0.3 to 0 eV": 0.61, "0 to 0.3 eV": 0.47, "0 to 1.5 eV": 0.51}, "shares_at_the_fermi_level_percent": {"Fe 3d": 83, "Al 3p": 2, "the rest": 14}, "states_at_the_fermi_level_per_eV_per_atom_of_its_element": {"Fe 3d": 0.56, "Zn 3d": 0.019, "Al 3p": 0.23}}, "structure": {"cell": {"a": 5.766, "c": 5.726}, "sites": [["Fe", "1a", 0, 0, 0], ["Fe", "1c", 0.5, 0.5, 0], ["Fe", "2e", 0, 0.5, 0.5], ["Fe", "2f", 0, 0.5, 0], ["Fe", "8r", 0.249, 0.249, 0.244], ["Zn", "1b", 0, 0, 0.5], ["Al", "1d", 0.5, 0.5, 0.5]], "relaxed_in": "r²SCAN", "starting_structure": "a calculated one from the Alexandria database"}, "ground_state": {"method": "r²SCAN", "program": "our DFT code", "energy_above_hull_meV_per_atom": 13, "magnetic_order": "ferromagnetic"}, "notes_on_the_results": {"notes": ["Within 1.5 eV of the Fermi level the density of states, per eV and atom and averaged over about 0.1 eV, is highest (1.85) at −1.05 eV. Within 1.5 eV of the Fermi level it is lowest (0.38) at +1.25 eV."]}, "run_times": {"this_property": ["Our DFT code, r²SCAN single point with density of states (16 atoms, 6×6×6 k-mesh, 12×12×12 k-mesh for the density of states, spin-polarised): 81 s on 16 vCPUs (AMD EPYC)."]}}